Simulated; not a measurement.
{"formula": "RbF", "space_group": "Fm-3m", "property": "the electronic and static permittivities, Born charges and optical vibrations at Γ", "method": {"name": "the dielectric response, starting from the crystal as relaxed in r²SCANh", "program": "our DFT code", "run_in": "r²SCANh", "as_run": ["Our DFT code calculated the response to a field and the vibrations at Γ by perturbation theory in r²SCANh, for the relaxed crystal."], "by_quantity": ["birefringence: r²SCANh, of the electrons alone, at long wavelengths; in size", "refractive index: r²SCANh, of the electrons alone, at long wavelengths"], "in_general": "Perturbation theory gives the electronic permittivity and, except in most magnets, the Born charges. Where it can't take the ground state's functional, another stands in. Harmonic vibrations give the ions' part. Against measurements, r²SCAN's electronic permittivity was typically 5% off (HSE06's 2%), at worst 31% high or 66% low, and the top frequency 3%. Across 120 crystals, r²SCAN's static permittivity was typically 4% off below 20, and 21% above. Our DFT code gives the electrons' response and force constants. A repeat uses VASP. Our own scripts take slopes where runs give only forces or Berry phases, impose symmetry and sum rules, find the modes, and apply Gonze and Lee's formulas."}, "notes": ["Our DFT code calculated the response to a field and the vibrations at Γ by perturbation theory in r²SCANh, for the relaxed crystal."], "values": {"electronic_permittivity": 2.01, "static_permittivity": 6.0, "refractive_index": 1.417, "birefringence": 0, "lowest_optical_vibration_at_Γ_in_cm⁻¹": 159, "highest_vibration_at_Γ_without_the_longitudinal_shift_in_cm⁻¹": 159, "highest_vibration_at_Γ_with_the_longitudinal_shift_in_cm⁻¹": 276}, "structure": {"cell": {"a": 5.624}, "sites": [["Rb", "4a", 0, 0, 0], ["F", "4b", 0.5, 0.5, 0.5]], "relaxed_in": "r²SCANh", "starting_structure": "a measured one from the Crystallography Open Database"}, "notes_on_the_results": {"notes": ["Electronic permittivity ε∞, with the ions held: 2.01. Well below the gap and above the vibrations, the mean gives a refractive index of 1.417.", "Born charges in e, as means over directions: Rb +1.19, F −1.19.", "Static permittivity, with the ions free and the cell held: 6.02. The ions' part comes from the vibration at 159 cm⁻¹, whose kinetic energy is 82% F and 18% Rb.", "Optical vibrations at Γ, without the longitudinal shift, in cm⁻¹: 159* (×3). Those marked * are infrared-active. With the field that a long polar wave brings, the highest frequency in any direction is 276 cm⁻¹."]}, "run_times": {"this_calculation": ["Our DFT code, r²SCANh DFPT Γ-point phonons with their ground state (2 atoms, 6×6×6 k-mesh): 14 s on 16 vCPUs (Intel Xeon).", "Our DFT code, r²SCANh single point (2 atoms, 4×4×4 k-mesh): 2 s on 16 vCPUs (Intel Xeon).", "Our DFT code, r²SCANh DFPT permittivity and Born charges with their ground state (2 atoms, 4×4×4 k-mesh): 4 s on 16 vCPUs (Intel Xeon).", "Together these used 5.3 vCPU-minutes."]}}